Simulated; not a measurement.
{"formula": "RbClO3", "space_group": "R3m", "property": "spin–orbit splittings at the band edges", "method": {"name": "r²SCAN with spin–orbit coupling", "program": "dft", "known_error": "In our tests on 11 semiconductors with no atom heavier than tellurium, r²SCAN's split-off energies were typically 5% under the measured ones (in Carrier and Wei, arXiv:cond-mat/0403409), while its gaps are usually too narrow, and its spin splittings have had only one test against measurement (Sakano et al., arXiv:1205.3005)."}, "notes": ["The bands, and so the gap, were made self-consistent with spin–orbit coupling, with no atom moved.", "Coordinates of k are in the reciprocal axes of the conventional cell.", "The remaining notes are on the crystal's structure and ground state.", "The gap in r²SCAN is typically 20 to 30% too narrow, by our tests."], "caution": "The crystal's structure or ground state is in some doubt; see the notes after the results.", "structure": {"cell": {"a": 6.077, "c": 8.113}, "sites": [["Rb", "3a", 0, 0, 0], ["Cl", "3a", 0, 0, 0.4665], ["O", "9b", 0.1314, 0.8686, 0.3961]], "relaxed_in": "r²SCAN", "starting_structure": "a measured one from the Crystallography Open Database"}, "values": {"r²SCAN_gap_without_the_coupling_eV": 5.66, "r²SCAN_gap_with_the_coupling_eV": 5.65, "valence_top_at": "zone-boundary point k = (0, 0, 1.5)", "conduction_bottom_at": "zone-boundary point k = (0, 0, 1.5)", "valence_spin_splitting_meV": 0, "valence_spin_splitting_coefficient_α_eV_Å": "under 0.05", "conduction_spin_splitting_meV": 0, "conduction_spin_splitting_coefficient_α_eV_Å": "under 0.05"}, "ground_state": {"method": "r²SCAN", "program": "dft", "energy_above_hull_meV_per_atom": 97, "magnetic_order": "none"}, "notes_on_the_results": {"notes": ["Without the coupling, neither edge is a threefold level that lies clear of the other bands, so no split-off energy is given.", "Spins at the valence edge: the band's two branches lie within 1 meV of each other. Near the zone-boundary point k = (0, 0, 1.5) they have no splitting that is linear in k, or one with a coefficient under 0.05 eV Å. The fit gives about 0.028, which is too small to be resolved here.", "Spins at the conduction edge: the band's two branches lie within 1 meV of each other. Near the zone-boundary point k = (0, 0, 1.5) they have no splitting that is linear in k, or one with a coefficient under 0.05 eV Å. The fit gives about 0.023, which is too small to be resolved here.", "The remaining notes are on the crystal's structure and ground state.", "Learned potentials relaxed some other structures of this formula and put them higher, and DFT didn't calculate them, so one may still be lower."]}, "run_times": {"this_property": ["r²SCAN+SOC single point with band energies (5 atoms, 108 k-points, with a search for the band edges over many further k-points): 10 s on 16 vCPUs (AMD EPYC)."]}}